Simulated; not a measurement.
{"formula": "TiCl3", "space_group": "C2/m", "property": "electric field gradients and quadrupole couplings", "method": {"name": "r²SCAN+U+rVV10 (U = 1.4 eV on Ti)", "program": "dft", "known_error": "In our tests on 74 crystals, none a known magnet or with a U, 83 quadrupole couplings lay typically 10% from the measured ones, but small ones can be far off, and in four salts with nearly degenerate d orbitals Fe's Mössbauer splittings were mostly 1.6 to 3 times too large."}, "notes": ["The gradients are for atoms at rest. Vzz is the tensor's principal value of largest size. A coupling is the size of eQVzz/h, for the isotope's tabulated quadrupole moment Q (Stone, IAEA, INDC(NDS)-0833, 2021). A site's number counts its element's sites in the structure's order.", "The gradients are those of the magnetic state, whose order, uneven filling of the orbitals or slight distortion can give a site a gradient or an asymmetry that the structure's symmetry forbids. Where it makes a site's atoms differ, the largest is given. An NQR line leaves out the hyperfine field of that order, which would split it.", "The remaining notes are on the crystal's structure and ground state.", "A measured crystal that otherwise matches it is reported with a distortion to a lower symmetry, which the calculated one lacks.", "In our tests on five chlorides and bromides, the gap in r²SCAN with a U was up to 1.5 eV too narrow.", "r²SCAN+U+rVV10 can choose the wrong magnetic order, or give one to a crystal that really has none.", "A U can give moments to a compound with one d electron that really has none, as it does the metal SrVO₃, and VO₂, whose ions really pair."], "caution": "The crystal's structure or ground state is in some doubt; see the notes after the results.", "values": {"sites": {"Ti": {"Vzz_1e21_V_per_m2": 6.59, "asymmetry": 0.01, "isotope": "49Ti", "quadrupole_coupling_size_MHz": 39.3, "highest_NQR_line_MHz": 8.43}, "Cl1": {"Vzz_1e21_V_per_m2": -5.7, "asymmetry": 0.5, "Vzz_axis": "at 89° to its shortest bond (to Ti)", "isotope": "35Cl", "quadrupole_coupling_size_MHz": 11.3, "highest_NQR_line_MHz": 5.87}, "Cl2": {"Vzz_1e21_V_per_m2": -7.94, "asymmetry": 0.35, "Vzz_axis": "at 89° to its shortest bond (to Ti)", "isotope": "35Cl", "quadrupole_coupling_size_MHz": 15.7, "highest_NQR_line_MHz": 8.0}}}, "structure": {"cell": {"a": 6.115, "b": 10.841, "c": 6.133, "beta": 107.6}, "sites": [["Ti", "4g", 0, 0.1607, 0], ["Cl", "4i", 0.2228, 0, 0.2433], ["Cl", "8j", 0.2461, 0.1764, 0.7653]], "relaxed_in": "r²SCAN+U+rVV10 (U = 1.4 eV on Ti)", "starting_structure": "a measured one from the Crystallography Open Database"}, "ground_state": {"method": "r²SCAN+U+rVV10", "program": "dft", "energy_above_hull_meV_per_atom": 0, "magnetic_order": "antiferromagnetic", "kind_of_order_is_decided_in_this_method": false}, "notes_on_the_results": {"notes": ["By Löwdin's projections, Cl1's p orbital along the axis of Vzz holds 1.88 electrons, and the two across it 1.78 each on average; Cl2's p orbital along the axis of Vzz holds 1.90 electrons, and the two across it 1.77 each on average. These counts move charge from anions to cations, so they compare only between sites with like neighbours, and to about 0.03 electron. In our tests an imbalance of under 0.2 electron followed the gradient poorly.", "The remaining notes are on the crystal's structure and ground state.", "The crystal's relaxation began in space group C2/m with 24 atoms in the primitive cell, and ended within 0.03 Å of a smaller cell in that group.", "The magnetic order is undecided, since the lowest states are too close to rank with confidence.", "The electrons with a U may settle in several states, and this is the lowest that a search found in this cell."]}, "run_times": {"this_property": ["r²SCAN+U+rVV10 single point with electric field gradients (48 atoms, 36 k-points, spin-polarised): 63 s on 16 vCPUs (AMD EPYC).", "r²SCAN+U+rVV10 single point (48 atoms, 36 k-points, spin-polarised): 87 s on 16 vCPUs (AMD EPYC).", "Together these used 40 vCPU-minutes."]}}